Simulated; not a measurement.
{"material": "P4/mmm CoPt(100) on P6/mmm ThNi₂(10-10)", "family": "joints between two conductors", "design": {"substrate": "ThNi2", "film": "CoPt", "fit": 1}, "method": "One abrupt interface between two stoichiometric slabs in vacuum, at 0 K, with the film strained to the substrate. Indices are on the axes of each space group's standard setting. Each crystal was relaxed beforehand in r²SCAN+rVV10 in VASP. The learned potential PET-MAD ranked its faces and endings, and with D3 chose the arrangement, and but for magnetic metals and some other magnets set the film's thinning and inner displacements and each slab's far face, which DFT holds as they are. r²SCAN+rVV10 in our DFT code (PAW, 480 eV, dipole correction) relaxed up to 6 Å on each side of the interface, and the same atoms of each slab alone, for up to three pairs of endings. The values are those of the pair with the highest work of separation less the cost of its two cuts, which is the potential's less what the bare slabs gain in DFT.", "check_against_measurements": {"summary": "The works were compared with published values for 30 pairs. The 6 pairs of solid elements, whose values rest on estimated surface energies, were 0.27 J/m² off (root mean square), but the 24 of a metal on a carbide, nitride or boride, mostly measured as liquid drops and then raised by 28% (the median by which the solid metals' calculated surface energies exceed their liquids' measured surface tensions), were 1.3 J/m² too high on average, and their differences hardly beat predicting none (1.15 against 1.26 J/m²). The work functions of 41 faces, nearly all of elements, were 0.31 eV off, and 0.11 eV too low on average. Works between other compounds, and the distance, are unchecked. About a fifth of the library was added after this comparison: most of its magnets, ordered alloys and semimetals, every crystal of over 24 atoms, and those with Pr, Nd or a noble gas.", "properties": {"work of separation": {"bar": "missed, with an error in a change of 1.18 J/m², against a bar of 0.45 and 1.44 for predicting no change", "least_change_taken_as_resolved": "1.45 J/m²"}, "contact potential": {"bar": "missed, with an error in a change of 0.41 eV, against a bar of 0.30 and 0.82 for predicting no change", "least_change_taken_as_resolved": "0.45 eV"}}}, "warnings": ["Nothing tests how far the two crystals would react in time, or whether this interface could be grown. Other faces, endings or oxygen contents can give very different values."], "substrate": {"formula": "ThNi2", "space_group": "P6/mmm", "lattice_lengths_A": [4.066, 4.066, 3.759], "face": "(10-10)", "cells_in_the_ending": 1, "outer_planes_before_relaxing": "Ni, Ni at 1.2 Å, Th at 2.3 Å", "on_the_relaxed_bare_face": "each element's outermost atom lies at a depth of 0.0 Å for Ni and 2.0 Å for Th", "bare_work_function_eV": 4.62}, "film": {"formula": "CoPt", "space_group": "P4/mmm", "lattice_lengths_A": [2.672, 2.672, 3.711], "face": "(100)", "cells_in_the_ending": 1, "outer_planes_before_relaxing": "Pt, Co at 1.3 Å, Pt at 2.7 Å", "on_the_relaxed_bare_face": "each element's outermost atom lies at a depth of 0.0 Å for Pt and 1.3 Å for Co", "note": "The lattice lengths are the unstrained crystal's, and the bare levels the strained film's.", "bare_work_function_eV": 4.69}, "fit": "3 cells of CoPt(100) on 2 of ThNi₂(10-10), with [001] along [0001], in 30.6 Å² and 54 atoms; the film is strained by +1.5% and +1.3% in the plane and −1.5% along its normal", "values": {"work_of_separation_J_per_m2": 4.98, "shortest_distance_across_A": 2.42, "contact_potential_eV": 0.08}, "standard_errors": {"work_of_separation_J_per_m2": 0.37, "contact_potential_eV": 0.07, "shortest_distance_across_A": 0.02}, "definitions": {"work_of_separation_J_per_m2": "The energy to part the interface into two relaxed slabs, with the film still strained.", "shortest_distance_across_A": "The shortest distance between an atom of the substrate and one of the film.", "contact_potential_eV": "The film's work function less the substrate's, on the bare faces that join.", "standard_errors": "Rough allowances for tied endings, a field in a slab, charge in r²SCAN's bands or a semimetal's gap on the k-mesh. They aren't statistical, and leave out the method's own error."}, "search": ["the learned potential PET-MAD, with D3's dispersion, relaxed 48 placings of 6 pairs of endings, and has a work of separation of 5.28 J/m² for this one", "ThNi₂ ends, before relaxing and in one cell of its face, in Ni, Ni at 1.2 Å, Th at 2.3 Å", "CoPt ends, before relaxing and in one cell of its face, in Pt, Co at 1.3 Å, Pt at 2.7 Å", "CoPt's (100) is (110) on the fcc-like axes that are often used for it", "the potential has no spin, and was given Ni in place of Co", "in the search, ferromagnetic CoPt kept its bulk's structure throughout"], "other_endings": ["in the same DFT with ThNi₂ ending in Th, Ni at 1.2 Å, Ni at 2.3 Å, which ranks 0.24 J/m² behind: contact potential +1.61 eV and work of separation 4.68 J/m², with a bare work function of 3.08 eV for ThNi₂ and Pt–Ni nearest across (its joined cell's furthest atom, of Ni, moved 0.54 Å)", "in the same DFT with CoPt ending in Co, Pt at 1.3 Å, Co at 2.7 Å, which ranks 0.42 J/m² behind: contact potential −0.06 eV and work of separation 4.24 J/m², with a bare work function of 4.55 eV for CoPt and Pt–Ni nearest across (its joined cell's furthest atom, of Ni, moved 0.55 Å)", "another pair of endings ties with the first, in this ranking or in the potential's alone, so its values could have come first"], "bonding": "shortest distance across 2.42 Å (Co–Ni, the film's atom first); contacts within 1.17 times their covalent radii and 0.7 Å of both atoms' shortest: Co–Ni 9.8 per nm² at 2.42–2.71 Å, Pt–Ni 42.5 per nm² at 2.44–2.88 Å", "structure": {"cell_A": [[3.759, 0.0, 0.0], [0.0, 8.132, 0.0], [0.0, 0.0, 38.4]], "symbols": "Th Ni Ni Th Ni Ni Th Ni Ni Th Ni Ni Th Ni Ni Th Ni Ni Th Ni Ni Th Ni Ni Co Pt Co Pt Co Pt Co Pt Co Pt Co Pt Co Pt Co Pt Co Pt Co Pt Co Pt Co Pt Co Pt Co Pt Co Pt", "substrate_atoms": 24, "positions_from_the_learned_potential_A": [[0.01, 4.07, 6.57], [1.88, 2.03, 7.22], [1.88, 4.06, 8.6], [3.76, 2.03, 9.85], [1.88, 8.13, 10.96], [1.88, 2.03, 12.12], [0.0, 4.07, 13.29], [1.87, 2.26, 14.5], [1.87, 4.05, 16.06], [3.75, 2.11, 16.92], [1.7, 8.11, 17.3], [2.01, 1.48, 18.96], [0.01, 0.0, 6.57], [1.88, 6.09, 7.22], [1.88, 8.12, 8.6], [3.76, 6.1, 9.85], [1.88, 4.06, 10.96], [1.88, 6.1, 12.12], [0.0, 8.13, 13.29], [1.87, 5.85, 14.5], [1.88, 8.12, 15.11], [3.75, 5.99, 16.92], [1.98, 4.05, 18.65], [2.0, 6.62, 18.96], [2.0, 6.76, 31.83], [0.12, 8.11, 30.51], [2.0, 6.76, 29.2], [0.12, 8.11, 27.88], [2.0, 6.76, 26.56], [0.12, 8.11, 25.25], [2.0, 6.76, 23.93], [0.12, 8.11, 22.62], [2.0, 6.76, 21.3], [0.12, 8.11, 19.98], [2.0, 1.34, 31.83], [0.12, 2.69, 30.51], [2.0, 1.34, 29.2], [0.12, 2.69, 27.88], [2.0, 1.34, 26.56], [0.12, 2.69, 25.25], [2.0, 1.34, 23.93], [0.12, 2.69, 22.62], [2.0, 1.34, 21.3], [0.12, 2.69, 19.98], [2.0, 4.05, 31.83], [0.12, 5.4, 30.51], [2.0, 4.05, 29.2], [0.12, 5.4, 27.88], [2.0, 4.05, 26.56], [0.12, 5.4, 25.25], [2.0, 4.05, 23.93], [0.12, 5.4, 22.62], [2.0, 4.05, 21.3], [0.12, 5.4, 19.98]], "relaxed_positions_A": [[0.01, 4.07, 6.57], [1.88, 2.03, 7.22], [1.88, 4.06, 8.6], [3.76, 2.03, 9.85], [1.88, 8.13, 10.96], [1.88, 2.03, 12.12], [0.0, 4.07, 13.29], [1.88, 2.26, 14.5], [1.89, 4.06, 16.07], [3.77, 2.09, 16.93], [1.8, 8.12, 17.37], [1.99, 1.58, 18.96], [0.01, 0.0, 6.57], [1.88, 6.09, 7.22], [1.88, 8.12, 8.6], [3.76, 6.1, 9.85], [1.88, 4.06, 10.96], [1.88, 6.1, 12.12], [0.0, 8.13, 13.29], [1.88, 5.86, 14.51], [1.89, 8.12, 15.15], [3.77, 6.01, 16.93], [1.97, 4.05, 18.64], [1.99, 6.52, 18.96], [2.0, 6.75, 31.87], [0.12, 8.1, 30.55], [2.0, 6.75, 29.23], [0.12, 8.1, 27.92], [2.0, 6.75, 26.6], [0.12, 8.1, 25.29], [1.99, 6.79, 23.98], [0.11, 8.11, 22.55], [1.99, 6.76, 21.37], [0.12, 8.12, 19.71], [2.0, 1.32, 31.87], [0.12, 2.68, 30.55], [2.0, 1.32, 29.23], [0.12, 2.68, 27.92], [2.0, 1.32, 26.6], [0.12, 2.68, 25.29], [1.99, 1.31, 23.96], [0.12, 2.69, 22.66], [1.99, 1.33, 21.36], [0.1, 2.75, 20.01], [2.0, 4.04, 31.87], [0.12, 5.39, 30.55], [2.0, 4.04, 29.23], [0.12, 5.39, 27.92], [2.0, 4.04, 26.6], [0.12, 5.39, 25.29], [2.0, 4.04, 24.0], [0.12, 5.41, 22.66], [1.99, 4.05, 21.35], [0.1, 5.35, 20.01]], "largest_force_eV_per_A": 0.058}, "run_times": ["structure search with the learned potential PET-MAD and D3 (54 atoms): 151 s on 16 vCPUs (AMD EPYC).", "r²SCAN+rVV10 relaxation of a slab in our DFT code, 7 runs (24 to 54 atoms): 25 to 958 s each on 16 vCPUs (AMD EPYC).", "r²SCAN+rVV10 single point of a slab in our DFT code, 7 runs (24 to 54 atoms): 16 to 643 s each on 16 vCPUs (AMD EPYC, Intel Xeon)."]}